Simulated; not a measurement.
{"series": "Ions by the loss of Me from InMeX2, in the gas", "what_changes": "the ligand X", "about": "These values are gathered from the members' own records, and the series may have further members that aren't given here. A pair of members is compared in the methods that have both. The methods disagree on it if two put it in opposite orders, each by more than any stated margin, and it's otherwise too close to tell if one is within that margin. Signs are counted likewise. A percentage is null where the mean size is within the margin. Agreement between methods doesn't show that they're right.", "quantities": [{"quantity": "the threshold at 0 K of dissociative attachment, with the electron on what is lost, in eV", "methods_and_checks": ["A threshold is the least energy that an electron has to bring for the parts at rest, with no barrier or resonance calculated, and a negative one means that the step gives out energy. Single points in PySCF, in a triple-zeta basis with diffuse functions (quadruple zeta for CCSD(T)), on ωB97X-D3(BJ) structures, with a shared spin–orbit shift and, unless the value is vertical, zero-point energy. A member may never have been made. Each ion has the lowest form that any start reached. Other isomers weren't searched for, and may lie lower. Thresholds of attachment aren't checked against measurements."], "members": [{"member": "e⁻ + InH2Me → InH2 + CH3⁻ (X = H)", "ωB97M-V": 2.7, "PBE0-D3(BJ)": 2.7, "r²SCAN-D4": 2.59, "B2GP-PLYP-D3(BJ)": 2.73, "CCSD(T)": 2.68}, {"member": "e⁻ + InMeF2 → InF2 + CH3⁻ (X = F)", "ωB97M-V": 2.7, "PBE0-D3(BJ)": 2.69, "r²SCAN-D4": 2.57, "B2GP-PLYP-D3(BJ)": 2.72, "CCSD(T)": 2.7}, {"member": "e⁻ + InMeCl2 → InCl2 + CH3⁻ (X = Cl)", "ωB97M-V": 2.65, "PBE0-D3(BJ)": 2.64, "r²SCAN-D4": 2.53, "B2GP-PLYP-D3(BJ)": 2.66, "CCSD(T)": 2.64}, {"member": "e⁻ + InMeBr2 → InBr2 + CH3⁻ (X = Br)", "ωB97M-V": 2.58, "PBE0-D3(BJ)": 2.57, "r²SCAN-D4": 2.46, "B2GP-PLYP-D3(BJ)": 2.57, "CCSD(T)": 2.57}, {"member": "e⁻ + InMeI2 → InI2 + CH3⁻ (X = I)", "ωB97M-V": 2.49, "PBE0-D3(BJ)": 2.48, "r²SCAN-D4": 2.36, "B2GP-PLYP-D3(BJ)": 2.46, "CCSD(T)": 2.47}, {"member": "e⁻ + InMe(NH2)2 → In(NH2)2 + CH3⁻ (X = NH2, amido)", "ωB97M-V": 2.73, "PBE0-D3(BJ)": 2.69, "r²SCAN-D4": 2.53, "B2GP-PLYP-D3(BJ)": 2.72, "CCSD(T)": 2.7}, {"member": "e⁻ + InMe(NMe2)2 → In(NMe2)2 + CH3⁻ (X = NMe2, dimethylamido)", "ωB97M-V": 2.68, "PBE0-D3(BJ)": 2.6, "r²SCAN-D4": 2.38, "B2GP-PLYP-D3(BJ)": 2.64}, {"member": "e⁻ + InMe(OH)2 → In(OH)2 + CH3⁻ (X = OH, hydroxo)", "ωB97M-V": 2.64, "PBE0-D3(BJ)": 2.61, "r²SCAN-D4": 2.47, "B2GP-PLYP-D3(BJ)": 2.64, "CCSD(T)": 2.64}, {"member": "e⁻ + InMe(OMe)2 → In(OMe)2 + CH3⁻ (X = OMe, methoxo)", "ωB97M-V": 2.6, "PBE0-D3(BJ)": 2.55, "r²SCAN-D4": 2.38, "B2GP-PLYP-D3(BJ)": 2.58, "CCSD(T)": 2.61}], "agreement": {"margin": 0.05, "all methods": {"on_each_member's_sign": {"agree": 9, "disagree": 0}, "on_each_pair's_order": {"agree": 15, "disagree": 1, "too_close_to_tell": 20}}, "PBE0-D3(BJ) against ωB97M-V": {"on_each_member's_sign": {"agree": 9, "disagree": 0}, "on_each_pair's_order": {"agree": 18, "disagree": 0, "too_close_to_tell": 18}, "mean_difference": -0.0267, "mean_absolute_difference_as_percent_of_the_mean_size": 1.0, "mean_absolute_difference_in_changes_between_members_as_percent_of_their_mean_size": 33.3}, "r²SCAN-D4 against ωB97M-V": {"on_each_member's_sign": {"agree": 9, "disagree": 0}, "on_each_pair's_order": {"agree": 16, "disagree": 1, "too_close_to_tell": 19}, "mean_difference": -0.167, "mean_absolute_difference_as_percent_of_the_mean_size": 6.3, "mean_absolute_difference_in_changes_between_members_as_percent_of_their_mean_size": 80.8}, "B2GP-PLYP-D3(BJ) against ωB97M-V": {"on_each_member's_sign": {"agree": 9, "disagree": 0}, "on_each_pair's_order": {"agree": 22, "disagree": 0, "too_close_to_tell": 14}, "mean_difference": -0.00556, "mean_absolute_difference_as_percent_of_the_mean_size": 0.7, "mean_absolute_difference_in_changes_between_members_as_percent_of_their_mean_size": 32.1}, "CCSD(T) against ωB97M-V": {"on_each_member's_sign": {"agree": 8, "disagree": 0}, "on_each_pair's_order": {"agree": 18, "disagree": 0, "too_close_to_tell": 10}, "mean_difference": -0.01, "mean_absolute_difference_as_percent_of_the_mean_size": 0.5, "mean_absolute_difference_in_changes_between_members_as_percent_of_their_mean_size": 17.0}}}, {"quantity": "the threshold at 0 K of dissociative ionisation, in eV", "methods_and_checks": ["A threshold is the least energy that an electron has to bring for the parts at rest, with no barrier or resonance calculated, and a negative one means that the step gives out energy. Single points in PySCF, in a triple-zeta basis with diffuse functions (quadruple zeta for CCSD(T)), on ωB97X-D3(BJ) structures, with a shared spin–orbit shift and, unless the value is vertical, zero-point energy. A member may never have been made. Each ion has the lowest form that any start reached. Other isomers weren't searched for, and may lie lower. The check that follows covers only the members that are marked as within it. On 16 measured thresholds of dissociative ionisation (of halomethanes, three hydrides and three carbonyls), ωB97M-V is off by a mean of 0.25 eV (2.1%), which passes the limit of 3% that was set beforehand, as do its trends."], "members": [{"member": "e⁻ + InH2Me → InH2⁺ + CH3 + 2 e⁻ (X = H)", "ωB97M-V": 9.41, "PBE0-D3(BJ)": 9.34, "r²SCAN-D4": 9.26, "B2GP-PLYP-D3(BJ)": 9.33, "CCSD(T)": 9.41}, {"member": "e⁻ + InMeF2 → InF2⁺ + CH3 + 2 e⁻ (X = F)", "ωB97M-V": 11.74, "PBE0-D3(BJ)": 11.66, "r²SCAN-D4": 11.53, "B2GP-PLYP-D3(BJ)": 11.72, "CCSD(T)": 11.76}, {"member": "e⁻ + InMeCl2 → InCl2⁺ + CH3 + 2 e⁻ (X = Cl)", "ωB97M-V": 10.8, "PBE0-D3(BJ)": 10.71, "r²SCAN-D4": 10.64, "B2GP-PLYP-D3(BJ)": 10.74, "CCSD(T)": 10.82}, {"member": "e⁻ + InMeBr2 → InBr2⁺ + CH3 + 2 e⁻ (X = Br)", "ωB97M-V": 10.43, "PBE0-D3(BJ)": 10.33, "r²SCAN-D4": 10.25, "B2GP-PLYP-D3(BJ)": 10.33, "CCSD(T)": 10.43}, {"member": "e⁻ + InMeI2 → InI2⁺ + CH3 + 2 e⁻ (X = I)", "ωB97M-V": 9.94, "PBE0-D3(BJ)": 9.81, "r²SCAN-D4": 9.73, "B2GP-PLYP-D3(BJ)": 9.75, "CCSD(T)": 9.89}, {"member": "e⁻ + InMe(NH2)2 → In(NH2)2⁺ + CH3 + 2 e⁻ (X = NH2, amido)", "ωB97M-V": 9.42, "PBE0-D3(BJ)": 9.28, "r²SCAN-D4": 9.18, "B2GP-PLYP-D3(BJ)": 9.33, "CCSD(T)": 9.44}, {"member": "e⁻ + InMe(NMe2)2 → In(NMe2)2⁺ + CH3 + 2 e⁻ (X = NMe2, dimethylamido)", "note": "The methods disagree on the spin of In(NMe2)2⁺: the triplet is lower in r²SCAN-D4, by up to 0.07 eV. The relaxed In(NMe2)2⁺ is taken as the singlet in every method.", "ωB97M-V": 9.1, "PBE0-D3(BJ)": 8.94, "r²SCAN-D4": 8.8, "B2GP-PLYP-D3(BJ)": 8.92}, {"member": "e⁻ + InMe(OH)2 → In(OH)2⁺ + CH3 + 2 e⁻ (X = OH, hydroxo)", "ωB97M-V": 10.38, "PBE0-D3(BJ)": 10.26, "r²SCAN-D4": 10.14, "B2GP-PLYP-D3(BJ)": 10.31, "CCSD(T)": 10.4}, {"member": "e⁻ + InMe(OMe)2 → In(OMe)2⁺ + CH3 + 2 e⁻ (X = OMe, methoxo)", "ωB97M-V": 10.08, "PBE0-D3(BJ)": 9.93, "r²SCAN-D4": 9.76, "B2GP-PLYP-D3(BJ)": 9.91, "CCSD(T)": 10.06}], "agreement": {"margin": 0.05, "all methods": {"on_each_member's_sign": {"agree": 9, "disagree": 0}, "on_each_pair's_order": {"agree": 33, "disagree": 0, "too_close_to_tell": 3}}, "PBE0-D3(BJ) against ωB97M-V": {"on_each_member's_sign": {"agree": 9, "disagree": 0}, "on_each_pair's_order": {"agree": 34, "disagree": 0, "too_close_to_tell": 2}, "mean_difference": -0.116, "mean_absolute_difference_as_percent_of_the_mean_size": 1.1, "mean_absolute_difference_in_changes_between_members_as_percent_of_their_mean_size": 4.1}, "r²SCAN-D4 against ωB97M-V": {"on_each_member's_sign": {"agree": 9, "disagree": 0}, "on_each_pair's_order": {"agree": 33, "disagree": 0, "too_close_to_tell": 3}, "mean_difference": -0.223, "mean_absolute_difference_as_percent_of_the_mean_size": 2.2, "mean_absolute_difference_in_changes_between_members_as_percent_of_their_mean_size": 7.3}, "B2GP-PLYP-D3(BJ) against ωB97M-V": {"on_each_member's_sign": {"agree": 9, "disagree": 0}, "on_each_pair's_order": {"agree": 34, "disagree": 0, "too_close_to_tell": 2}, "mean_difference": -0.107, "mean_absolute_difference_as_percent_of_the_mean_size": 1.1, "mean_absolute_difference_in_changes_between_members_as_percent_of_their_mean_size": 7.3}, "CCSD(T) against ωB97M-V": {"on_each_member's_sign": {"agree": 8, "disagree": 0}, "on_each_pair's_order": {"agree": 26, "disagree": 0, "too_close_to_tell": 2}, "mean_difference": 0.00125, "mean_absolute_difference_as_percent_of_the_mean_size": 0.2, "mean_absolute_difference_in_changes_between_members_as_percent_of_their_mean_size": 3.1}}}, {"quantity": "the threshold at 0 K of dissociative attachment, with the electron on what remains, in eV", "methods_and_checks": ["A threshold is the least energy that an electron has to bring for the parts at rest, with no barrier or resonance calculated, and a negative one means that the step gives out energy. Single points in PySCF, in a triple-zeta basis with diffuse functions (quadruple zeta for CCSD(T)), on ωB97X-D3(BJ) structures, with a shared spin–orbit shift and, unless the value is vertical, zero-point energy. A member may never have been made. Each ion has the lowest form that any start reached. Other isomers weren't searched for, and may lie lower. Thresholds of attachment aren't checked against measurements."], "members": [{"member": "e⁻ + InH2Me → InH2⁻ + CH3 (X = H)", "ωB97M-V": 1.4, "PBE0-D3(BJ)": 1.31, "r²SCAN-D4": 1.15, "B2GP-PLYP-D3(BJ)": 1.36, "CCSD(T)": 1.32}, {"member": "e⁻ + InMeF2 → InF2⁻ + CH3 (X = F)", "ωB97M-V": -0.42, "PBE0-D3(BJ)": -0.44, "r²SCAN-D4": -0.59, "B2GP-PLYP-D3(BJ)": -0.54, "CCSD(T)": -0.47}, {"member": "e⁻ + InMeCl2 → InCl2⁻ + CH3 (X = Cl)", "ωB97M-V": -0.6, "PBE0-D3(BJ)": -0.64, "r²SCAN-D4": -0.8, "B2GP-PLYP-D3(BJ)": -0.74, "CCSD(T)": -0.66}, {"member": "e⁻ + InMeBr2 → InBr2⁻ + CH3 (X = Br)", "ωB97M-V": -0.67, "PBE0-D3(BJ)": -0.71, "r²SCAN-D4": -0.87, "B2GP-PLYP-D3(BJ)": -0.8, "CCSD(T)": -0.75}, {"member": "e⁻ + InMeI2 → InI2⁻ + CH3 (X = I)", "ωB97M-V": -0.74, "PBE0-D3(BJ)": -0.79, "r²SCAN-D4": -0.93, "B2GP-PLYP-D3(BJ)": -0.85, "CCSD(T)": -0.8}, {"member": "e⁻ + InMe(NH2)2 → In(NH2)2⁻ + CH3 (X = NH2, amido)", "ωB97M-V": 0.98, "PBE0-D3(BJ)": 0.92, "r²SCAN-D4": 0.7, "B2GP-PLYP-D3(BJ)": 0.85, "CCSD(T)": 0.88}, {"member": "e⁻ + InMe(NMe2)2 → In(NMe2)2⁻ + CH3 (X = NMe2, dimethylamido)", "ωB97M-V": 0.68, "PBE0-D3(BJ)": 0.61, "r²SCAN-D4": 0.36, "B2GP-PLYP-D3(BJ)": 0.59}, {"member": "e⁻ + InMe(OH)2 → In(OH)2⁻ + CH3 (X = OH, hydroxo)", "ωB97M-V": 0.29, "PBE0-D3(BJ)": 0.26, "r²SCAN-D4": 0.07, "B2GP-PLYP-D3(BJ)": 0.18, "CCSD(T)": 0.22}, {"member": "e⁻ + InMe(OMe)2 → In(OMe)2⁻ + CH3 (X = OMe, methoxo)", "ωB97M-V": 0.07, "PBE0-D3(BJ)": 0.03, "r²SCAN-D4": -0.17, "B2GP-PLYP-D3(BJ)": -0.02, "CCSD(T)": 0.04}], "agreement": {"margin": 0.05, "all methods": {"on_each_member's_sign": {"agree": 8, "disagree": 1}, "on_each_pair's_order": {"agree": 35, "disagree": 0, "too_close_to_tell": 1}}, "PBE0-D3(BJ) against ωB97M-V": {"on_each_member's_sign": {"agree": 8, "disagree": 0, "too_close_to_tell": 1}, "on_each_pair's_order": {"agree": 36, "disagree": 0}, "mean_difference": -0.0489, "mean_absolute_difference_as_percent_of_the_mean_size": 7.5, "mean_absolute_difference_in_changes_between_members_as_percent_of_their_mean_size": 2.7}, "r²SCAN-D4 against ωB97M-V": {"on_each_member's_sign": {"agree": 8, "disagree": 1}, "on_each_pair's_order": {"agree": 36, "disagree": 0}, "mean_difference": -0.23, "mean_absolute_difference_as_percent_of_the_mean_size": 35.4, "mean_absolute_difference_in_changes_between_members_as_percent_of_their_mean_size": 6.0}, "B2GP-PLYP-D3(BJ) against ωB97M-V": {"on_each_member's_sign": {"agree": 8, "disagree": 0, "too_close_to_tell": 1}, "on_each_pair's_order": {"agree": 35, "disagree": 0, "too_close_to_tell": 1}, "mean_difference": -0.107, "mean_absolute_difference_as_percent_of_the_mean_size": 16.4, "mean_absolute_difference_in_changes_between_members_as_percent_of_their_mean_size": 3.6}, "CCSD(T) against ωB97M-V": {"on_each_member's_sign": {"agree": 7, "disagree": 0, "too_close_to_tell": 1}, "on_each_pair's_order": {"agree": 27, "disagree": 0, "too_close_to_tell": 1}, "mean_difference": -0.0662, "mean_absolute_difference_as_percent_of_the_mean_size": 10.3, "mean_absolute_difference_in_changes_between_members_as_percent_of_their_mean_size": 2.7}}}]}